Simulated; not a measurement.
{"formula": "K3CuO2", "space_group": "P4_12_12", "property": "refractive index and optical absorption", "method": {"name": "r²SCAN by independent particles, moved to HSE06's gap, without excitons, local fields, phonons or spin–orbit coupling", "program": "dft", "known_error": "In our tests on 54 crystals with direct gaps over 1.2 eV, it missed the refractive index measured below the gap by 3% on average, while Abbe numbers were about a quarter too high, and absorption near the edge was often only half the measured."}, "notes": ["The onsets share the error of HSE06's gap. In our tests on 80 compounds of Cu or Ag, HSE06 missed the measured gap by 0.35 eV on average, and was usually too narrow.", "The remaining notes are on the crystal's structure and ground state.", "r²SCAN puts Cu's and Ag's filled d levels too high, so such a compound's gap is typically 0.8 to 1.5 eV too narrow, and can close."], "values": {"refractive_index_at_long_wavelengths": 1.75, "electronic_permittivity": 3.05, "refractive_index_at_589_nm": 1.8, "refractive_index_at_589_nm_by_polarisation": {"across c": 1.81, "along c": 1.78}, "birefringence_at_long_wavelengths": 0.027, "birefringence_at_589_nm": 0.031, "abbe_number": 20, "onset_of_direct_absorption_at_1_per_μm_eV": 3.86, "onset_above_band_gap_eV": 0.6, "onset_of_direct_absorption_at_10_per_μm_eV": 4.44, "direct_absorption_at_589_nm_per_μm": 0, "efficiency_of_an_ideal_solar_cell_0.5_μm_thick_by_direct_absorption_percent": 0.6}, "structure": {"cell": {"a": 8.563, "c": 13.178}, "sites": [["K", "4a", 0.0251, 0.0251, 0], ["K", "4a", 0.4419, 0.4419, 0], ["K", "8b", 0.0351, 0.4355, 0.0007], ["K", "8b", 0.1464, 0.7342, 0.8562], ["Cu", "8b", 0.2346, 0.236, 0.1668], ["O", "8b", 0.0251, 0.2365, 0.1674], ["O", "8b", 0.0564, 0.7323, 0.0787]], "relaxed_in": "r²SCAN", "starting_structure": "a calculated one from the Materials Project"}, "ground_state": {"method": "r²SCAN", "program": "dft", "energy_above_hull_meV_per_atom": 0, "magnetic_order": "none"}, "notes_on_the_results": {"notes": ["Every transition is moved up by 1.25 eV, which makes the least direct gap 3.26 eV, as in HSE06. That is also its band gap.", "The transition across r²SCAN's least direct gap, at Γ, is weak: its Kane energy 2|p|²/m is 0.01 eV, as a mean over polarisations (0.02 across c and 0.00 along c). That is summed over the 8 transitions within about 0.03 eV of the lowest. The first transition at that point whose mean Kane energy is 1 eV or more lies 1.86 eV higher.", "Direct absorption that is under 1 per μm, but can still matter in a thick piece, begins at the least direct gap of 3.26 eV.", "The polarisations' onsets lie close together: their spread, from where one reaches 1 per μm to where all do, is 0.05 eV.", "Up to 10 eV, the mean ε₂, smoothed by 0.1 eV, has peaks of 1.5 at 4.6 eV, 5.8 at 5.6 eV, 2.6 at 7.6 eV and 2.7 at 8.5 eV."]}, "run_times": {"this_property": ["HSE06 single point with band energies (48 atoms, 8 k-points, bands at 3 k-points): 72 s on 32 vCPUs (Intel Xeon).", "r²SCAN single point with independent-particle optics (48 atoms, 36 k-points, 18-point k-mesh for the optics, 416 bands, k·p interpolation between the k-points): 85 s on 16 vCPUs (AMD EPYC).", "r²SCAN single point with independent-particle optics (48 atoms, 36 k-points, 1 k-point for the optics, 76 empty bands): 47 s on 16 vCPUs (AMD EPYC).", "Together these used 74 vCPU-minutes."]}}